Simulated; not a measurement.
{"formula": "YScIn", "space_group": "P6_3/mmc", "property": "relaxed structure and formation energy", "method": {"name": "r²SCAN", "program": "dft", "known_error": "On alloys and other crystals with few anions or none in our tests, it missed measured formation enthalpies by 0.05 eV per atom and volumes by 1.5% on average. Its competing phases and elements may have used one too. Put on one zero, their energies agreed within 0.13 meV per atom in nine of ten, but about one magnetic run in fifty ended in another state."}, "notes": ["A learned potential took the relaxation's first steps, and DFT finished it. No distortion of lower symmetry was looked for, except any that an order of spins or orbitals brings, so the crystal may be unstable against one.", "The hull is built from a list of measured and predicted phases of these elements, in the same method. Most of those were relaxed by a learned potential and then loosely by DFT, which in a few left the potential's cell as it was.", "In our tests the cohesive energies of 22 transition metals missed by 0.4 eV per atom on average, and a compound carries its elements' errors in proportion.", "The states at the Fermi level are averaged over about 0.1 eV.", "The formation energy is relative to hcp Y (ferromagnetic in r²SCAN, unlike the real metal; the moments lower that metal by about 40 meV per Y atom), hcp Sc (ferromagnetic in r²SCAN, unlike the real metal; the moments lower that metal by about 40 meV per Sc atom) and tetragonal In.", "Our list of phases has no other structure of this formula, so none was compared."], "caution": "Some of these results are doubtful; see the notes after them.", "structure": {"cell": {"a": 5.158, "c": 6.71}, "sites": [["Y", "2a", 0, 0, 0], ["Sc", "2c", "1/3", "2/3", 0.25], ["In", "2d", "1/3", "2/3", 0.75]], "relaxed_in": "r²SCAN", "before_relaxation": {"source": "a calculated one from the Alexandria database", "space_group": "P6_3/mmc", "cell": {"a": 5.185, "c": 6.648}, "sites": [["Y", "2a", 0, 0, 0], ["Sc", "2c", "1/3", "2/3", 0.25], ["In", "2d", "1/3", "2/3", 0.75]]}}, "values": {"formation_energy_eV_per_atom": -0.48, "energy_above_hull_meV_per_atom": 18, "cohesive_energy_eV_per_atom": 4.0, "band_gap_eV": 0.0, "states_at_fermi_level_per_eV_per_atom": 0.93, "unenhanced_sommerfeld_coefficient_mJ_per_K2_per_mol_of_atoms": 2.19, "density_g_per_cm3": 5.34, "volume_Å3_per_atom": 25.77, "magnetic_order": "ferromagnetic", "kind_of_order_is_decided_in_this_method": true, "net_moment_μB_per_formula_unit": 0.85, "dimensions_of_bonding": 3, "is_polar": false, "nearest_neighbours_Å": {"Sc–In": 2.98, "Y–Y": 3.35}, "neighbours": {"Y": "2 Y at 3.35 Å, 6 Sc at 3.42 Å and 6 In at 3.42 Å", "Sc": "5 In (3 at 2.98 and 2 at 3.35 Å) and 6 Y at 3.42 Å", "In": "5 Sc (3 at 2.98 and 2 at 3.35 Å) and 6 Y at 3.42 Å"}, "lowest_mixture_of_other_formulas": [{"formula": "Y3In2", "space_group": "I4/mcm", "share_of_atoms": 0.556, "formation_energy_eV_per_atom": -0.592, "structure_is_by_analogy": true}, {"formula": "Sc3In", "space_group": "P6_3/mmc", "share_of_atoms": 0.444, "formation_energy_eV_per_atom": -0.382, "structure_is_from": "the Materials Project"}], "energy_above_that_mixture_meV_per_atom": 18}, "notes_on_the_results": {"notes": ["The relaxed crystal is itself among the listed phases, one from Alexandria.", "DFT often gives a metal weak moments that the real one lacks, so this one's may not be real."]}, "run_times": {"relaxation_and_ground_state": ["The learned potential PET-MAD, first guess at the structure, which DFT may not use (6 atoms): 18 s on 4 vCPUs (AMD EPYC).", "r²SCAN single point, 8 runs (6 atoms): from 9 s (100 k-points, spin-polarised) to 58 s (384 k-points, spin-polarised, light settings) on 4 vCPUs (AMD EPYC), summing to 3.0 min.", "r²SCAN single point, 5 runs (12 atoms, spin-polarised): from 12 s (192 k-points, light settings) to 30 s (400 k-points) on 16 vCPUs (AMD EPYC), summing to 1.9 min.", "r²SCAN relaxation, 3 runs (spin-polarised): from 17 s (6 atoms, 384 k-points, 5 steps) to 24 s (12 atoms, 120 k-points, 4 steps) on 16 vCPUs (AMD EPYC), summing to 62 s.", "r²SCAN single point with band energies (6 atoms, 800 k-points, bands at 146 k-points, spin-polarised): 14 s on 16 vCPUs (AMD EPYC).", "Together these used 63 vCPU-minutes."]}}